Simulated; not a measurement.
{"formula": "PdRuBr6", "space_group": "C2/m", "property": "orbital make-up of the electronic states", "method": {"name": "r²SCAN+rVV10, with Löwdin's projections of the states", "program": "our DFT code", "known_error": "In our tests on 61 crystals, our DFT code and VASP agreed within 0.05 eV on a centre and 1 point on a share nine times in ten, but another choice of orbitals often changes a share by 10 to 60% of itself, and typically moves a centre by 0.1 eV, or by 0.3 for an early metal's d and 0.7 for a metal's p."}, "notes": ["Our DFT code projects the states on free atoms' orbitals, made orthogonal by Löwdin's method, and our own script averages over energy, so counts and shares are approximate.", "A shell's centre is the mean energy of the middle 80% of its filled states, over all its element's atoms, and its marks are the means around their 10% and 90% points. Its count includes its share of the bonds, so a formally empty shell has one too.", "Energies are from the valence-band top, and states are counted down to −12 eV, or −17 for Br 4p. A shell may have gaps between its marks, so its centre is a mean and needn't be a level. Weight in a distant band can pull a mark far out, and the centre too.", "The shares of the highest filled and the lowest empty state are means over any states that are degenerate with them. Those within 0.3 eV can differ, since a flatter band nearby can outweigh that state.", "The rest of the states lies in shells that aren't named, such as most elements' outer s, or in no orbital, as between the atoms. Most metals' empty p shells aren't projected on, so their neighbours' counts and shares take in part of that weight.", "These states are calculated without spin–orbit coupling, which would split Br 4p.", "The remaining notes are on the crystal's structure and ground state.", "Without a U, the gap in r²SCAN+rVV10 of a compound with moments on an open d shell can be several times too narrow.", "r²SCAN+rVV10 can choose the wrong magnetic order, or give one to a crystal that really has none."], "caution": "The crystal's structure or ground state is in some doubt; see the notes after the results.", "values": {"filled_shells": {"Pd 4d": {"electrons_per_atom": 8.9, "centre_eV": -2.11, "lower_mark_eV": -4.7, "upper_mark_eV": -0.5}, "Ru 4d": {"electrons_per_atom": 6.6, "centre_eV": -2.84, "lower_mark_eV": -4.7, "upper_mark_eV": -0.5}, "Br 4p": {"electrons_per_atom": 5.2, "centre_eV": -2.65, "lower_mark_eV": -4.8, "upper_mark_eV": -0.6}}, "shares_within_0.3_eV_of_the_valence_band_top_percent": {"Br 4p": 47, "Pd 4d": 27, "Ru 4d": 22, "the rest": 4}, "shares_within_0.3_eV_of_the_conduction_band_bottom_percent": {"Ru 4d": 61, "Br 4p": 36, "Pd 4d": 2, "the rest": 1}, "shares_of_the_highest_filled_state_percent": {"Br 4p": 39, "Pd 4d": 36, "Ru 4d": 19, "the rest": 6}, "shares_of_the_lowest_empty_state_percent": {"Ru 4d": 62, "Br 4p": 33, "Pd 4d": 3, "the rest": 2}}, "structure": {"cell": {"a": 6.646, "b": 10.744, "c": 6.682, "beta": 114.15}, "sites": [["Pd", "2a", 0, 0, 0], ["Ru", "2d", 0, 0.5, 0.5], ["Br", "4i", 0.2851, 0, 0.7179], ["Br", "8j", 0.2408, 0.1588, 0.2447]], "relaxed_in": "r²SCAN+rVV10", "starting_structure": "a calculated one from the Alexandria database"}, "ground_state": {"method": "r²SCAN+rVV10", "program": "our DFT code", "energy_above_hull_meV_per_atom": 16, "magnetic_order": "antiferromagnetic"}, "notes_on_the_results": {"notes": ["The remaining notes are on the crystal's structure and ground state.", "The ground state leaves out spin–orbit coupling, which is strong on Ru, and can change or remove the moments, and with them the order and any gap."]}, "run_times": {"this_property": ["Our DFT code, r²SCAN+rVV10 single point with density of states (16 atoms, 75 k-points, 432-point k-mesh for the density of states, spin-polarised): 2.0 min on 16 vCPUs (Intel Xeon)."]}}